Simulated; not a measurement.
{"formula": "CdSc2S4", "space_group": "Fd-3m", "property": "relaxed structure and ground state", "method": {"name": "PBE", "program": "VASP 6.6.1", "in_general": "The crystal is relaxed with density functional theory in VASP, a plane-wave PAW code, using PBE, a GGA functional, with spin. DFT starts from a learned potential's guess (PET-MAD or PET-OMat) where that lies near the starting structure, and from the starting structure too where the guess goes far. A few collinear magnetic orders are tried wherever a moment survives, and the relaxation keeps the starting symmetry unless such an order lowers it. All this is at 0 K, for perfectly ordered crystals, without zero-point energy, spin–orbit coupling, a Hubbard U or long-range dispersion forces. VASP gives the energies, forces and stresses, and our own optimiser moves the atoms and the cell, with the stress corrected for the finite cutoff."}, "structure": {"origin_choice": 2, "cell": {"a": 10.822}, "sites": [["Cd", "8a", 0.125, 0.125, 0.125], ["Sc", "16d", 0.5, 0.5, 0.5], ["S", "32e", 0.2606, 0.2606, 0.2606]], "relaxed_in": "PBE", "starting_structure": "a calculated one from the Materials Project", "before_relaxation": {"space_group": "Fd-3m", "origin_choice": 2, "cell": {"a": 10.79}, "sites": [["Cd", "8a", 0.125, 0.125, 0.125], ["Sc", "16d", 0.5, 0.5, 0.5], ["S", "32e", 0.2603, 0.2603, 0.2603]]}}, "values": {"volume_Å3_per_atom": 22.63, "density_g_per_cm3": 3.46, "formation_energy_eV_per_atom": -1.577, "band_gap_eV": 0.95, "least_direct_gap_eV": 0.95, "magnetic_order": "none"}, "notes_on_the_results": {"notes": ["Relaxed CdSc₂S₄: space group Fd-3m, 14 atoms in the primitive cell, 22.63 Å³ per atom, 3.46 g/cm³", "Neighbours: Cd has 4 S at 2.54 Å [CdS₄ tetrahedron]. Sc has 6 S at 2.60 Å [ScS₆ octahedron, angles 85 to 95°]. S has 1 Cd at 2.54 Å and 3 Sc at 2.60 Å. The shortest Sc–Sc distance is 3.83 Å.", "Formation energy: −1.577 eV per atom, from hcp Cd (space group P6_3/mmc), hcp Sc (space group P6_3/mmc) and orthorhombic S₈ (space group Fddd).", "Magnetism: no moments survive from a start with parallel spins.", "Band gap (PBE): 0.95 eV, direct, at Γ."]}, "run_times": {"this_calculation": ["VASP, PBE single point, 2 runs (14 atoms): 32 s (4×4×4 k-mesh) and 39 s (16 k-points, spin-polarised, light settings) on 16 vCPUs (AMD EPYC).", "The learned potential PET-OMat, finite-difference Hessian to precondition DFT's relaxation (14 atoms): 13 s on 4 vCPUs (AMD EPYC).", "VASP, PBE relaxation (14 atoms, 3×3×3 k-mesh, 2 steps): 57 s on 16 vCPUs (AMD EPYC).", "VASP, PBE single point with band energies (14 atoms, 4×4×4 k-mesh, bands at 34 k-points): 2.9 min on 16 vCPUs (AMD EPYC).", "Together these used 81 vCPU-minutes."]}}